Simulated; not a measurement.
{"formula": "C7H16AgN3O4", "space_group": "P-1", "property": "effective masses", "method": {"name": "r²SCAN+rVV10 without spin–orbit coupling or phonons, as the bare bands' conductivity masses, averaged over each edge's carriers at 300 K", "program": "The DFT code and BoltzTraP2 26.3.1"}, "notes": ["A carrier's mass is the harmonic mean over directions.", "The distance to the next band is the least at one k-point, among the states within 0.1 eV of the edge.", "A density-of-states mass gives the effective density of states at 300 K, and can lie under the conductivity mass where a band isn't parabolic.", "Values are capped at 50 mₑ. A heavier mass is only rough, and the interpolation's noise can make it far too light.", "Coordinates of k are in the reciprocal axes of the conventional cell.", "The remaining notes are on the crystal's structure and ground state.", "r²SCAN+rVV10 puts Cu's and Ag's filled d levels too high, so such a compound's gap is typically 0.6 to 1.1 eV too narrow, and can close."], "caution": "Some of these results are doubtful; see the notes after them.", "values": {"electron_mass_mₑ": "over 50", "electron_masses_by_direction_mₑ": {"at 4° from b": 24, "at 12° from the normal to the ab plane": "over 50", "at 4° from the normal to the bc plane": "over 50"}, "electron_density_of_states_mass_mₑ": 18, "effective_density_of_conduction_states_at_300_K_per_cm3": 1.9e+21, "conduction_bottom_at": "zone-boundary point k = (0, 0, 0.5)", "distance_to_the_next_conduction_band_eV": 0.07, "hole_mass_mₑ": 19, "hole_masses_by_direction_mₑ": {"at 12° from the normal to the bc plane": 10, "at 16° from c": 24, "at 12° from b": "over 50"}, "hole_density_of_states_mass_mₑ": 16, "effective_density_of_valence_states_at_300_K_per_cm3": 1.6e+21, "valence_top_at": "near k = (0.14, 0.39, 0.12)", "distance_to_the_next_valence_band_eV": 0.0}, "structure": {"cell": {"a": 7.242, "b": 8.474, "c": 8.77, "alpha": 110.83, "beta": 99.31, "gamma": 92.28}, "sites": [["Ag", "2i", 0.2491, 0.457, 0.2173], ["C", "2i", 0.0127, 0.2518, 0.8138], ["C", "2i", 0.0401, 0.7609, 0.3658], ["C", "2i", 0.1018, 0.3466, 0.5917], ["C", "2i", 0.2136, 0.211, 0.852], ["C", "2i", 0.3053, 0.3167, 0.6408], ["C", "2i", 0.3339, 0.1217, 0.3746], ["C", "2i", 0.3494, 0.3328, 0.821], ["O", "2i", 0.0797, 0.8293, 0.8322], ["O", "2i", 0.3297, 0.7225, 0.7473], ["O", "2i", 0.3388, 0.8623, 0.0096], ["O", "2i", 0.351, 0.1519, 0.5464], ["N", "2i", 0.2284, 0.7023, 0.3961], ["N", "2i", 0.2488, 0.8049, 0.8633], ["N", "2i", 0.2614, 0.2208, 0.0258], ["H", "2i", 0.0036, 0.3835, 0.8956], ["H", "2i", 0.047, 0.894, 0.4482], ["H", "2i", 0.0863, 0.8292, 0.1571], ["H", "2i", 0.0675, 0.3262, 0.4595], ["H", "2i", 0.0897, 0.481, 0.6602], ["H", "2i", 0.1721, 0.1333, 0.0406], ["H", "2i", 0.1868, 0.0958, 0.3112], ["H", "2i", 0.2264, 0.0812, 0.7698], ["H", "2i", 0.2544, 0.7038, 0.5153], ["H", "2i", 0.331, 0.7866, 0.3927], ["H", "2i", 0.3362, 0.4636, 0.9006], ["H", "2i", 0.3945, 0.1861, 0.0445], ["H", "2i", 0.4097, 0.013, 0.3211], ["H", "2i", 0.3968, 0.4123, 0.6213], ["H", "2i", 0.3986, 0.2313, 0.356], ["H", "2i", 0.4943, 0.3065, 0.8526]], "relaxed_in": "r²SCAN+rVV10", "starting_structure": "a measured one from the Crystallography Open Database"}, "ground_state": {"method": "r²SCAN+rVV10", "program": "dft", "energy_above_hull_meV_per_atom": 281, "magnetic_order": "none"}, "notes_on_the_results": {"notes": ["The conduction band comes within 0.02 eV of its bottom at a point near k = (0.14, 0.01, 0.2) too.", "Electrons, whose edge lies at the zone-boundary point k = (0, 0, 0.5): 24.4 mₑ at 4° from b, 98 at 12° from the normal to the ab plane and 120 at 4° from the normal to the bc plane, with a harmonic mean of 50. Their band comes within 0.02 eV of that edge at a point near k = (0.14, 0.01, 0.2), where the gap counts as direct. Their density-of-states mass, with all bands and valleys, is 18.0 mₑ. At the edge's own wavevector, the next band lies 0.13 eV higher. Among the states within 0.1 eV of the edge, that vertical distance falls to about 0.07 eV.", "The valence band comes within 0.02 eV of its top at a point near k = (0.14, 0.01, 0.2) too.", "Holes, whose edge lies at a point near k = (0.14, 0.39, 0.12): 10.2 mₑ at 12° from the normal to the bc plane, 23.8 at 16° from c and 69 at 12° from b, with a harmonic mean of 19.4. Their band comes within 0.02 eV of that edge at a point near k = (0.14, 0.01, 0.2), where the gap counts as direct. Their density-of-states mass, with all bands and valleys, is 15.6 mₑ. At the edge's own wavevector, the next band lies 0.11 eV lower. Among the states within 0.1 eV of the edge, that vertical distance falls to zero.", "HSE06 puts the conduction bottom at zone-boundary point k = (0.5, 0, 0), so the electrons' masses may differ from these.", "HSE06 puts the valence top at zone-boundary point k = (0.5, 0, 0), so the holes' masses may differ from these.", "The remaining notes are on the crystal's structure and ground state.", "Its volume ends 6% smaller than in the measured structure from which it began. The calculation leaves out thermal and zero-point expansion."], "on_the_method": {"known_error": "We have no test on crystals of molecules or on bands as narrow as its electrons' and holes', whose masses depend strongly on the functional, and whose real carriers often hop as small polarons."}}, "run_times": {"this_property": ["r²SCAN+rVV10 single point with band energies, 5 runs (62 atoms, 24 k-points): from 10 s (bands at 2 k-points) to 38 s (bands at 320 k-points) on 16 vCPUs (AMD EPYC), summing to 2.2 min.", "BoltzTraP2, band interpolation and Boltzmann transport (62 atoms, 7 bands, 278 irreducible k-points): 4 s on 4 vCPUs (AMD EPYC).", "Together these used 36 vCPU-minutes."]}}